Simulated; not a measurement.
{"formula": "Ni3FeSe4", "space_group": "P-43m", "property": "plasma frequency and Fermi velocity", "method": {"name": "r²SCAN", "program": "The DFT code and BoltzTraP2 26.3.1", "known_error": "In our tests on 28 metals, its plasma frequencies missed the measured ones by 13% in the median and were mostly too high, most of all in the magnets Fe and FeSn, at 1.7 and 2.6 times the measured."}, "notes": ["BoltzTraP2 interpolated the bands from 60 irreducible k-points. The sums over the Fermi surface are at 300 K, without spin–orbit coupling. The plasma frequency is Drude's, unscreened. All electrons are taken to have one mean free path λ, which isn't calculated. Correlations that make electrons heavier are left out.", "These are the figures of the magnetic order that is given, and can change much with that order.", "The remaining notes are on the crystal's structure and ground state.", "Without a U, r²SCAN can turn an insulating sulfide or selenide with moments into a metal, as r²SCAN did GaV₄S₈ in our tests, though most such metals had no gap in HSE06 either.", "r²SCAN can give a metal moments that are too large, or that the real one lacks, and can choose the wrong order."], "structure": {"cell": {"a": 5.376}, "sites": [["Ni", "3c", 0, 0.5, 0.5], ["Fe", "1b", 0.5, 0.5, 0.5], ["Se", "4e", 0.2481, 0.2481, 0.2481]], "relaxed_in": "r²SCAN", "starting_structure": "a calculated one from the Open Quantum Materials Database"}, "values": {"plasma_frequency_eV": 2.83, "rms_fermi_velocity_1e5_m_per_s": 3.4, "resistivity_times_mean_free_path_1e-16_ohm_m2": 21.6, "spin_polarisation_of_current_percent": 85}, "ground_state": {"method": "r²SCAN", "program": "dft", "energy_above_hull_meV_per_atom": 37, "magnetic_order": "ferrimagnetic"}, "notes_on_the_results": {"notes": ["The mean plasma frequency is 2.72 eV for the majority spin and 0.78 eV for the minority spin, which add in squares. In these sums the two spins have 0.45 and 0.06 states per eV and atom, with root-mean-square velocities of 3.49 and 2.66 × 10⁵ m/s. With one relaxation time, the current's spin polarisation is 85%, in favour of the majority spin."]}, "run_times": {"this_property": ["r²SCAN single point with band energies (8 atoms, 864 k-points, bands at 28 k-points, spin-polarised): 36 s on 4 vCPUs (AMD EPYC).", "r²SCAN single point with band energies, 2 runs (8 atoms, 864 k-points, spin-polarised): 16 s (bands at 60 k-points) and 41 s (bands at 320 k-points) on 16 vCPUs (AMD EPYC).", "BoltzTraP2, band interpolation and Boltzmann transport, 2 runs (8 atoms, 10 bands): 3 s (28 irreducible k-points) and 4 s (60 irreducible k-points) on 4 vCPUs (AMD EPYC).", "Together these used 18 vCPU-minutes."]}}